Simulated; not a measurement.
{"material": "amorphous Ta₅₈La₄₂ oxide", "nominal_atomic_percent": {"La": 13.64, "O": 67.53, "Ta": 18.83}, "how_its_cells_were_made": "The learned potential PET-MAD-S 1.6 cooled 6 melts of about 98 atoms (starting temperature 4300 to 4500 K) at 95 to 99 K/ps, with its pressure corrected to DFT's, to 45% of their starting temperature, and then to 300 K in a few ps. VASP, in r²SCAN+rVV10 without spin, then relaxed each glass's atoms and volume at 0 K. Springs kept the hot anions from pairing. So fast a quench leaves more disorder than a real glass has, and the composition may really crystallise or unmix.", "cells": 6, "density": {"method": "The volume that VASP's r²SCAN+rVV10 gave after the learned potential's quench.", "known_error": "It was 4% from the measured density (root mean square) in 45 oxide glasses and dense films.", "g_per_cm3": 7.33}, "thermal_conductivity": {"method": "Calculated by the harmonic theory of Allen and Feldman, in r²SCAN+rVV10 without spin, by our plane-wave PAW DFT code. That relaxed each cell's atoms again at its volume, to 0.003 eV/Å, and found its force constants by perturbation theory, at 500 eV and Γ. They were interpolated to 4×4×4 wavevectors, with the long-ranged forces of the Born charges. A mode's diffusivity sums its couplings to the others by the heat flux, and we gave that sum's delta function a Gaussian's standard deviation of 0.99 to 1 meV, which is four spacings of the lower half of the modes. The modes have Bose–Einstein statistics, and the structure is frozen at every temperature. Anharmonicity, the long free paths of sound waves, any electrons' heat and a film's interfaces are left out.", "known_error": "It usually reads low, and it failed its check on films. For about 55 bulk oxide glasses at room temperature, it gave a median 0.8 of the measured value, and 0.65 to 1.1 for eight in ten. About a quarter of those were measured as diffusivities, which we multiplied by our own heat capacities. For 19 oxide and nitride films the median was 0.8 too, but that range was 0.5 to 1.6, and it predicted the changes between one laboratory's films no better than assuming none. In–Zn and In–Ga–Zn oxides read 0.45 to 0.75, and no oxide of Hf or Zr could be checked. Other temperatures are nearly unchecked, and the cold values can be much lower still, as Si₃N₄'s was at 100 K.", "numerical_tests": "In tests on three to fourteen oxide cells each, other k-points, a higher cutoff or HSE06 moved the value at 300 K by under 2%. Twice the atoms moved Al₂O₃'s by 2%, and SiO₂'s by −1 ± 8%. VASP's force constants, with our own sum, agreed within 3% in two cells.", "cautions": ["Some of these results are doubtful; see the notes after them."], "at_300_k_w_per_m_k": 0.686, "its_standard_error_over_the_cells": 0.01, "by_cell_at_300_k_w_per_m_k": {"1": 0.704, "2": 0.686, "3": 0.653, "4": 0.637, "5": 0.721, "6": 0.714}, "thermal_diffusivity_at_300_k_mm2_per_s": 0.311, "by_temperature_w_per_m_k": {"100 K": 0.376, "150 K": 0.494, "200 K": 0.58, "250 K": 0.641, "300 K": 0.686, "400 K": 0.742, "500 K": 0.774, "600 K": 0.793}, "notes_on_the_results": {"cautions": ["In cells 2, 3, 4 and 6, some interpolated modes away from Γ are imaginary, and are left out."]}}, "minimum_thermal_conductivity": {"method": "Cahill and Pohl's formula, for comparison, with the speeds of sound from Voigt's averages of VASP's r²SCAN+rVV10 elastic constants. For those a learned potential proposed how the ions follow a strain.", "known_error": "For about 75 oxides and nitrides, the value at 300 K was a median 1.0 times the measured one, and 0.7 to 1.6 for eight in ten. Such cells' Young's moduli average about a fifth under the measured ones, so the speeds are probably a tenth low.", "longitudinal_and_transverse_speeds_km_per_s": [4.21, 2.15], "at_300_k_w_per_m_k": 0.74, "at_high_temperature_w_per_m_k": 0.8}, "thermodynamics": {"method": "Our harmonic sums over the same r²SCAN+rVV10 modes of our DFT code, at constant volume.", "known_error": "They weren't checked against measurements. They leave out anharmonicity, expansion, the glass transition and the configurational entropy.", "heat_capacity_j_per_g_k": {"100 K": 0.141, "150 K": 0.2, "200 K": 0.244, "250 K": 0.277, "300 K": 0.301, "400 K": 0.333, "500 K": 0.351, "600 K": 0.362}, "vibrational_entropy_at_300_k_j_per_k_and_mole_of_atoms": 22.4, "zero_point_energy_mev_per_atom": 64.6}, "vibrations": {"method": "Our sums over the same harmonic r²SCAN+rVV10 modes and Allen–Feldman diffusivities of our DFT code, with the cells pooled. A participation ratio is 1 where all atoms share a mode's energy equally.", "known_error": "They weren't checked against measurements. In four cells of various glasses, VASP's wavenumbers agreed within about 5 cm⁻¹ (root mean square). So small a cell describes the lowest band poorly, and overstates a localised mode's participation ratio.", "columns": ["per cent of the modes", "their mean diffusivity in mm²/s", "per cent of the conductivity at 300 K", "their mean participation ratio at Γ", "per cent of the infrared intensity at Γ, by the Born charges of every cell"], "by_wavenumber_per_cm": {"0 to 50": [3.2, 0.653, 8.7, 0.2, 0.2], "50 to 100": [10.4, 0.439, 18.8, 0.27, 1.5], "100 to 150": [10.8, 0.36, 15.7, 0.3, 3.3], "150 to 200": [9.7, 0.274, 10.5, 0.37, 5.3], "200 to 250": [8.3, 0.227, 7.1, 0.38, 5.7], "250 to 300": [7.4, 0.248, 6.7, 0.36, 9.5], "300 to 350": [7.3, 0.278, 6.9, 0.34, 12.5], "350 to 400": [6.8, 0.281, 6.1, 0.31, 9.6], "400 to 450": [5.6, 0.268, 4.5, 0.28, 7.6], "450 to 500": [4.9, 0.241, 3.3, 0.23, 5.4], "500 to 550": [4.2, 0.221, 2.4, 0.19, 6.2], "550 to 600": [3.8, 0.265, 2.3, 0.19, 8.5], "600 to 650": [4.5, 0.263, 2.5, 0.21, 9.7], "650 to 700": [3.7, 0.289, 2.0, 0.21, 6.8], "700 to 750": [2.4, 0.314, 1.3, 0.2, 3.9], "750 to 800": [2.1, 0.241, 0.7, 0.18, 1.6], "800 to 850": [2.6, 0.119, 0.4, 0.14, 1.3], "850 to 900": [1.6, 0.064, 0.1, 0.09, 0.8], "900 to 950": [0.7, 0.033, 0.0, 0.05, 0.6]}}, "dielectric_response": {"method": "Perturbation theory in r²SCAN+rVV10 by our DFT code, on a shifted 2×2×2 mesh, with the ions' part from the harmonic modes at Γ. One soft mode can dominate that part in a cell, so these are medians over every cell.", "known_error": "These weren't themselves checked against measurements. In 356 oxide cells both constants were a median 2% above those of a method in VASP, whose static constant erred by about 25% against measured oxides. That one was 1.6 to 1.8 times too high for five of nine films with much La or Zr, and only 0.4 to 0.6 of the four highest measured constants, those of Nb₂O₅, SrTa₂O₆, LaLuO₃ and a bismuth borate.", "electronic_dielectric_constant": 4.22, "static_dielectric_constant": 21.9, "mean_born_charges_e": {"La": 4.38, "O": -2.46, "Ta": 5.69}}, "run_times": ["r²SCAN+rVV10 relaxation, perturbation theory with a field and Allen–Feldman sums in our DFT code, 6 runs (98 to 99 atoms): 664 to 806 s each on 16 vCPUs (AMD EPYC)."]}